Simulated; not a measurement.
{"formula": "Zr2C", "space_group": "Fd-3m", "property": "surface energy and work function", "of": {"face": "(1 1 0)", "termination": "half a plane of C, with Zr at 0.09 Å beneath it as cut"}, "method": {"name": "r²SCAN on a slab", "program": "dft", "known_error": "In our r²SCAN tests, work functions were 0.2 eV too low on average and up to 0.7 (37 faces of 16 crystals), and five elements' mean surface energies within 21% of measurement; compounds' are untested."}, "notes": ["The surface stress is rough: in our test on one face of a metal, it went from 0.8 to 1.9 N/m with the mesh and the thickness.", "The cut leaves half of one plane on each side, and a face that ends in a whole plane can have very different values.", "The cut breaks 38.2 Zr–Zr (3.34 to 3.51 Å) and 9.5 Zr–C (2.29 Å) bonds per nm², for the two new faces together.", "The slab is bare and stoichiometric. A learned potential (PET-OMat) chose its cut and starting positions, from which r²SCAN relaxed it. A reconstruction may have been missed, and no other thickness was tried."], "values": {"surface_energy_J_per_m2": 2.5, "work_function_eV": 3.53, "tensile_surface_stress_averaged_over_directions_N_per_m": 1.3, "outer_atoms_move_out_from_slab_middle_A": {"C": -0.18}}, "structure": {"origin_choice": 2, "cell": {"a": 9.428}, "sites": [["Zr", "32e", 0.2432, 0.2432, 0.2432], ["C", "16c", 0, 0, 0]], "relaxed_in": "r²SCAN", "starting_structure": "a calculated one from the Open Quantum Materials Database", "slab": {"atoms": 48, "thickness_A": 13.3, "surface_cell": {"a": 6.67, "b": 9.43, "gamma": 90.0}}}, "ground_state": {"method": "r²SCAN", "program": "dft", "energy_above_hull_meV_per_atom": 0, "magnetic_order": "none"}, "notes_on_the_results": {"notes": ["Another cut of this face gives 2.62 J/m², as the mean of its two sides."]}, "run_times": {"this_property": ["The learned potential PET-OMat, first guess at the structure, which DFT may not use (12 atoms): 9 s on 4 vCPUs (AMD EPYC).", "The learned potential PET-OMat, screening and relaxations of candidate slabs, 3 runs (at most 112 atoms): from 49 s (1 face) to 4.2 min (8 faces) on 16 vCPUs, summing to 5.8 min.", "r²SCAN relaxation in a fixed cell, 5 runs (cell with vacuum): from 23 s (24 atoms, 36 k-points, 5 steps) to 71 s (48 atoms, 24 k-points, 5 steps) on 16 vCPUs (AMD EPYC), summing to 4.2 min.", "r²SCAN single point, 6 runs: from 19 s (24 atoms, 81 k-points, cell with vacuum) to 96 s (24 atoms, 540 k-points) on 16 vCPUs (AMD EPYC), summing to 5.7 min.", "r²SCAN single point, 3 runs (12 atoms): from 51 s (1,134 k-points) to 82 s (1,080 k-points) on 4 vCPUs (AMD EPYC), summing to 3.2 min.", "Together these used 4.4 vCPU-hours.", "These runs were for 5 cuts of its faces together."]}}